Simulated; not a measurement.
{"formula": "BiFe2GaO6", "space_group": "C2/c", "property": "effective masses", "method": {"name": "r²SCAN+U without spin–orbit coupling or phonons, as the bare bands' conductivity masses, averaged over each edge's carriers at 300 K", "program": "The DFT code and BoltzTraP2 26.3.1"}, "notes": ["A carrier's mass is the harmonic mean over directions.", "The distance to the next band is the least at one k-point, among the states within 0.1 eV of the edge.", "Spin–orbit coupling on its heavy atoms can change the masses markedly.", "The moments are held in their order, which a real crystal may have lost at 300 K. Another order, even of nearly the same energy, can halve or double a heavy mass.", "These masses can depend strongly on the U, and with the same U two codes differed by a quarter in one of our tests. Real carriers in such a crystal may hop as small polarons, which are left out.", "Coordinates of k are in the reciprocal axes of the conventional cell.", "The remaining notes are on the crystal's structure and ground state.", "In our tests on oxides, the gap in r²SCAN with a U missed measured ones by 0.5 eV on average, and was about as often too wide as too narrow.", "With spin–orbit coupling a gap in r²SCAN+U is usually too narrow, so it needn't be nearer the real one than the gap without.", "r²SCAN+U can choose the wrong magnetic order, or give one to a crystal that really has none."], "caution": "Some of these results are doubtful; see the notes after them.", "values": {"electron_mass_mₑ": 2.0, "electron_masses_by_direction_mₑ": {"at 8° from [101]": 1.4, "along b": 2.4, "at 16° from [10−1]": 2.9}, "electron_density_of_states_mass_mₑ": 2.9, "effective_density_of_conduction_states_at_300_K_per_cm3": 1.3e+20, "conduction_bottom_at": "zone-boundary point k = (0.5, 0.5, 0)", "distance_to_the_next_conduction_band_of_its_spin_eV": 0.14, "hole_mass_mₑ": 3.5, "hole_masses_by_direction_mₑ": {"at 6° from the normal to the bc plane": 2.1, "at 6° from c": 4.0, "along b": 8.1}, "hole_density_of_states_mass_mₑ": 5.7, "effective_density_of_valence_states_at_300_K_per_cm3": 3.4e+20, "valence_top_at": "zone-boundary point k = (0.5, 0.5, 0)", "distance_to_the_next_valence_band_of_its_spin_eV": 0.18}, "structure": {"cell": {"a": 9.074, "b": 10.951, "c": 6.173, "beta": 116.18}, "sites": [["Bi", "4e", 0, 0.1012, 0.25], ["Fe", "8f", 0.1311, 0.4211, 0.1665], ["Ga", "4e", 0, 0.804, 0.25], ["O", "8f", 0.1005, 0.2566, 0.0542], ["O", "8f", 0.1236, 0.4449, 0.4671], ["O", "8f", 0.1234, 0.0743, 0.6819]], "relaxed_in": "r²SCAN+U (U = 2.5 eV on Fe)", "starting_structure": "a calculated one from the Alexandria database"}, "ground_state": {"method": "r²SCAN+U", "program": "dft", "energy_above_hull_meV_per_atom": 119, "magnetic_order": "antiferromagnetic"}, "notes_on_the_results": {"on_the_method": {"known_error": "We have no test on magnets or on bands as narrow as its holes', whose masses depend strongly on the functional and the U, and whose real carriers often hop as small polarons."}}, "run_times": {"this_property": ["r²SCAN+U single point with band energies, 6 runs (20 atoms, 144 k-points, spin-polarised): from 25 s (bands at 1 k-point) to 96 s (bands at 288 k-points) on 16 vCPUs (AMD EPYC), summing to 6.8 min.", "BoltzTraP2, band interpolation and Boltzmann transport (20 atoms, 16 bands, 630 irreducible k-points): 15 s on 4 vCPUs (AMD EPYC).", "Together these used 1.8 vCPU-hours."]}}